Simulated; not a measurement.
{"formula": "MgRh3Zn2", "space_group": "P4/mmm", "property": "optical response and colour of a metal", "method": {"name": "r²SCAN", "program": "dft", "known_error": "In our tests on 21 metals, its reflectance near 633 nm missed the measured one by 4 percentage points in the median, but by 19 to 28 in copper, TiN and AuAl₂, and in an earlier test by 38 in VN."}, "notes": ["The spectrum is that of independent particles, without local fields or spin–orbit coupling. The free electrons' damping isn't calculated, but taken as 0.1 eV. The transitions between bands are smeared by 0.1 eV, and their lifetimes, which would smooth peaks and dips, are left out.", "A reflectance is a flat surface's at normal incidence, and the colour is that of its mirror reflection in daylight. They and ε are means over polarisations. The film is free-standing and has that mean ε, and the sunlight is AM1.5G. The sphere is far smaller than the wavelength, and a value for a range is a mean over photon energy. The dip is the lowest clear local minimum from 390 to 750 nm, and its place is only rough.", "The lowest plasmon is taken as the first energy at which ε₁ rises through zero with an ε₂ under 2, or under 5 if that zero is sharp. The strongest peak of energy loss can lie far higher. Over 8 eV ε₁ often grazes zero, so the plasmon can be many eV wide, and another zero could have counted. Its energy hasn't been tested against measurement."], "structure": {"cell": {"a": 3.024, "c": 9.041}, "sites": [["Mg", "1a", 0, 0, 0], ["Rh", "1d", 0.5, 0.5, 0.5], ["Rh", "2h", 0.5, 0.5, 0.1771], ["Zn", "2g", 0, 0, 0.3373]], "relaxed_in": "r²SCAN", "starting_structure": "a calculated one from the Alexandria database"}, "values": {"unscreened_plasma_energy_of_free_electrons_eV": 6.76, "least_unscreened_plasma_energy_over_polarisations_eV": 6.2, "polarisation_of_plasmon_and_onset": "across c", "lowest_plasmon_eV": 12.79, "interband_onset_eV": null, "reflectance_percent": {"450 nm": 51, "550 nm": 46, "633 nm": 47, "650 nm": 49}, "permittivity_at_633_nm": {"ε1": -2.1, "ε2": 10}, "dip_in_reflectance": {"wavelength_nm": 580, "reflectance_percent": 46}, "interband_ε2": {"0.5 eV": 46, "0.75 eV": 23, "1 eV": 16, "1.25 eV": 11, "1.5 eV": 8.1, "2 eV": 9.9, "3 eV": 11, "5 eV": 4.9}, "plasmonic_quality_−ε1/ε2_at_633_nm": 0.21, "colour_CIELAB": {"L*": 74, "a*": 1, "b*": -4, "C*": 4}, "sunlight_absorbed_by_an_opaque_piece_percent": 34, "daylight_through_a_10_nm_film_percent": 34, "width_of_hyperbolic_range_eV": 0.0, "absorption_of_a_small_sphere_in_water_um2_per_um3": {"400 to 700 nm": 22, "700 to 1350 nm": 6.3}, "mean_interband_ε2_from_800_to_2500_nm": 19}, "ground_state": {"method": "r²SCAN", "program": "dft", "energy_above_hull_meV_per_atom": 5, "magnetic_order": "none"}, "notes_on_the_results": {"notes": ["The free electrons' plasma energy is 6.76 eV (7.0 across c and 6.2 along c). The plasmon is given for light polarised across c, where the crystal conducts best. That polarisation's ε₁ first rises through zero at 2.23 eV, but with an ε₂ of 12 that is too damped to count as a plasmon. The lowest zero that is sharp, or has little loss, is the plasmon at 12.79 eV.", "Up to 8 eV, the mean ε₂ of the transitions between bands has local peaks of 14 at 2.5 eV and 7.4 at 5.5 eV. For light polarised across c, the ε₂ of the transitions between bands is already over 1 at 0.3 eV, the lowest energy that is looked at, so no onset is given. A clear window, in which it stays under 1 just above the plasmon, is looked for only where the plasmon lies under 5 eV.", "Between 0.5 and 5 eV, a small sphere of it in water absorbs with its most prominent peak at 4.44 eV, where its cross-section for each volume is 72 μm² per μm³ and ε is −0.71 + 5.0i. The sphere's plasmon needs ε₁ near −3.5 and a small ε₂.", "From 6.25 eV to 6.87 eV, ε₁ is negative for one polarisation and positive for another, and that is the widest of several such stretches. But to count as hyperbolic it has to be larger in size than ε₂ in both, and no such range is 0.05 eV wide. Within that stretch it comes nearest at 6.36 eV, where ε is 0.20 + 4.7i across c and −0.50 + 4.2i along c."]}, "run_times": {"this_property": ["r²SCAN single point with independent-particle optics (6 atoms, 726 k-points, 363-point k-mesh for the optics, 86 bands, k·p interpolation between the k-points): 53 s on 4 vCPUs (AMD EPYC)."]}}